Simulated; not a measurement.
{"formula": "SrSnTeO6", "space_group": "P312", "property": "point defect", "of": {"defect": "Te vacancy"}, "method": {"name": "DD-RSH-CAM supercell at one k-point, with the atoms held where r²SCAN left them after a search in PBEsol, and corrected for its size", "program": "VASP 6.6.1, with our DFT code for the band gap and the permittivities, and pydefect 0.10.1 for the correction", "known_error": "This sort of defect wasn't checked systematically, but donors' levels deeper than 0.1 eV were 0.4 eV from measured ones on average, and anion vacancies' 0.2 eV."}, "notes": ["Charges from +4 to −6 were calculated, in a supercell of 72 atoms whose images lie 10.6 Å apart. There, at one mean-value k-point, away from Γ, VASP relaxed 91 defect structures with PBEsol, and then, with r²SCAN, the best at each charge that the defect held. A relaxation stops, often at its first step in the second functional, once it is predicted to gain under 4 meV more in the first or 8 meV in the second, and that gain is counted. One that runs out of steps may have up to 50 meV left. The size correction (after Kumagai and Oba) uses a static permittivity of 7.1 to 9.5 by axis.", "Only the nearest neighbours are listed, so longer bonds may be left out.", "The remaining notes are on the crystal's structure and ground state.", "The gap in r²SCAN is typically 20 to 30% too narrow, by our tests."], "caution": "Some of these results are doubtful; see the notes after them.", "values": {"host_band_gap_eV": 6.64, "stable_charges": null, "transition_levels": [{"charges": "+4/+3", "above_valence_band_eV": 1.12, "below_conduction_band_eV": 5.52}, {"charges": "+3/+2", "above_valence_band_eV": 1.75, "below_conduction_band_eV": 4.88}, {"charges": "+2/+1", "above_valence_band_eV": 3.88, "below_conduction_band_eV": 2.76}, {"charges": "+1/-1", "above_valence_band_eV": null, "below_conduction_band_eV": null}, {"charges": "-1/-2", "above_valence_band_eV": 4.51, "below_conduction_band_eV": 2.13}, {"charges": "-2/-3", "above_valence_band_eV": 5.16, "below_conduction_band_eV": 1.48}, {"charges": "-3/-6", "above_valence_band_eV": 6.43, "below_conduction_band_eV": 0.21}]}, "structure": {"cell": {"a": 5.319, "c": 5.368}, "sites": [["Sr", "1a", 0, 0, 0], ["Sn", "1d", "1/3", "2/3", 0.5], ["Te", "1f", "2/3", "1/3", 0.5], ["O", "6l", 0.3847, 0.0186, 0.705]], "relaxed_in": "r²SCAN", "starting_structure": "a calculated one, made by putting other elements into a structure from the Materials Project or the Crystallography Open Database and relaxing it with the learned potential PET-OMat"}, "ground_state": {"method": "r²SCAN", "program": "our DFT code", "energy_above_hull_meV_per_atom": 0, "magnetic_order": "none"}, "notes_on_the_results": {"notes": ["VASP then ran DD-RSH-CAM on twelve of the defect's structures and on the perfect cell, with the atoms held. Those are the states that were stable in r²SCAN or might become so, and the hybrid hasn't tested any other charge. The valence-band top is the perfect cell's highest level, moved by r²SCAN's step from its k-point to the true top, and the gap of 6.6 eV is DD-RSH-CAM's by our DFT code. These values leave out spin–orbit coupling, which hardly changes the ground state's gap. DD-RSH-CAM's share of exact exchange falls from 100% at short range to 31% at long range, which is the inverse of the crystal's electronic permittivity, and is half way between at 0.3 Å.", "The study in r²SCAN has these doubts. The closed shell at a charge of 0 came out unstable beside a stable open one, from whose structure it wasn't started. So a lower form or spin of it may have been missed, and its energy and levels aren't settled. That charge may be the lowest in mid-gap, so the energy there isn't settled. With the Fermi level at the conduction-band bottom, Sn on Te's site and a distant vacancy of Sn together cost 4.6 eV less, so there this vacancy may turn into such a pair. By this method a hole also traps itself in the perfect crystal, by 0.77 eV, so no more than the rest of its depth binds it to the defect. The hybrid ran only on its structures, so a level beside a charge of 0 isn't settled here either.", "As the Fermi level rises through the gap, the defect's charge seems to go from +4 to +3, then +2, then +1, then −1, then −2, then −3, then −6. (+4/+3) lies 1.12 eV above the valence-band top and 5.52 eV below the conduction-band bottom. (+3/+2) lies 1.75 eV above the valence-band top and 4.88 eV below the conduction-band bottom. (+2/+1) lies 3.88 eV above the valence-band top and 2.76 eV below the conduction-band bottom. (+1/−1) isn't settled, and came out 4.11 eV above the valence-band top and 2.53 eV below the conduction-band bottom. It takes more than one electron at once, but there the charge 0 lies 0.07 eV higher, so near that a negative U isn't shown. (−1/−2) lies 4.51 eV above the valence-band top and 2.13 eV below the conduction-band bottom. (−2/−3) lies 5.16 eV above the valence-band top and 1.48 eV below the conduction-band bottom. (−3/−6) lies 6.43 eV above the valence-band top and 0.21 eV below the conduction-band bottom. It takes more than one electron at once (negative U), and there the charge −4 lies 0.01 eV higher and −5 lies 0.30 eV higher.", "Counting from the valence-band top, the study from r²SCAN's energies, in HSE06's gap of 4.6 eV, has (+3/+2) at 0.81 eV; (+2/+1) at 2.00 eV; (+1/−1) at 2.37 eV; (−1/−2) at 3.51 eV; (−2/−3) unsettled at 3.62 eV. That puts (+3/+2) 3.79 eV, (+2/+1) 2.59 eV, (+1/−1) 2.22 eV and (−1/−2) 1.08 eV below HSE06's conduction-band bottom. That study's energy at a charge of −3 isn't plain r²SCAN's, whose self-interaction tends to spread a carrier. The trapped hole's energy is taken from its orbital, as calculated in the same structure without that carrier. Not all of that study's levels are settled.", "At a charge of −6, its 6 nearest O (at first 1.94 Å away) move about 0.45 Å outwards. At a charge of −3, with one unpaired electron and 90% of the atoms' spin on one O, one O atom nearby moves 1.0 Å away from the site, and then has 1 Sn at 1.92 Å and 2 Sr at 2.33 to 2.70 Å, while 4 other O atoms move 0.6 to 0.9 Å, and two O have formed a bond of 1.50 Å. At a charge of −2, one O atom nearby moves 2.3 Å, into the empty site, and then has 2 O at 1.43 to 1.47 Å. At a charge of −1, with one unpaired electron and 78% of the atoms' spin on one O, one O atom nearby moves 2.4 Å, into the empty site, and then has 2 O at 1.42 to 1.45 Å. At a charge of +1, with one unpaired electron and 83% of the atoms' spin on one O, one O atom nearby moves 2.3 Å, into the empty site, and then has 2 O at 1.43 Å, and 5 atoms have between them formed 3 O–O bonds of 1.43 to 1.46 Å.", "At a charge of −5, DD-RSH-CAM leaves a force of 4.0 eV/Å, net of any in the perfect cell, on an atom of a localised state that misses being stable by 0.30 eV, so that state might gain up to some tenths of an eV by relaxing. With self-interaction taken out, the study in r²SCAN traps a hole 4.71 eV from the valence-band top, at a charge of −3. Methods can differ by half an eV or more on such a carrier, even on one structure.", "At a charge of −4 or above, the vacancy's holes can bond the anions around it in many ways. So further starting structures brought those anions together, or moved one towards the empty site. The most promising new structures, if any, were also relaxed in r²SCAN, and count where it finds them clearly lower. A still lower one isn't ruled out. That near the conduction-band bottom, and at so high a charge, (−3/−6) may not lie in the gap at all, given the error of the correction for the cell's size. At a charge of −6 the correction for the cell's size is 10.2 eV. It takes the charge as a point, and hasn't been tested here at so high a charge, so what rests on that state is less sure than usual. Not every starting structure settled in the search for a distortion that traps a hole at a charge of −4, so a lower state at a charge of −3 may have been missed.", "In the study in r²SCAN, the last hole at a charge of +4 and +3 is bound hardly more deeply, if at all, than one that traps itself in the perfect crystal, which gains 0.77 eV with its self-interaction avoided. So it may belong or pass to the host, and those charges may not be stable. In the study in r²SCAN, the last electron at a charge of −6 is bound hardly more deeply, if at all, than one that traps itself in the perfect crystal, which gains perhaps 0.21 eV with its self-interaction avoided. So it may belong or pass to the host, and that charge may not be stable. In our tests on nine oxides of Zn, Cd or main-group metals, DD-RSH-CAM's gap was always wider than the measured one, by 0.7 eV on average. So this gap may be too wide, and levels may lie nearer one edge or both than is given."]}, "run_times": {"this_property": ["Our DFT code, r²SCAN DFPT permittivity and Born charges with their ground state (9 atoms, 81 k-points, further k-points of its own for the field's response): 18 s on 4 vCPUs (AMD EPYC 9R45).", "Our DFT code, RPA@r²SCAN dielectric matrix at one q-point with its ground state (9 atoms, 3 k-points, 1,180 empty bands, 150 eV screening cutoff): 15 s on 16 vCPUs (Intel Xeon).", "Our DFT code, DD-RSH-CAM single point (9 atoms, 4×4×4 k-mesh): 12 s on 16 vCPUs (AMD EPYC).", "Our DFT code, DD-RSH-CAM's screened stand-in single point with band energies (9 atoms, 4×4×4 k-mesh, bands at 1 k-point): 23 s on 16 vCPUs (Intel Xeon).", "Our DFT code, r²SCAN single point (9 atoms, 81 k-points): 8 s on 4 vCPUs (AMD EPYC).", "Our DFT code, HSE06 single point with band energies (9 atoms, 4×4×4 k-mesh, bands at 1 k-point): 14 s on 16 vCPUs (Intel Xeon).", "Our DFT code, r²SCAN single point with band energies (9 atoms, 6×6×6 k-mesh, bands at 4 k-points): 16 s on 4 vCPUs (Intel Xeon Platinum 8259CL).", "Our DFT code, r²SCAN DFPT Γ-point phonons, permittivity and Born charges with their ground state (9 atoms, 81 k-points, further k-points of its own for the field's response): 53 s on 4 vCPUs (Intel Xeon 6975P-C).", "pydefect, finite-size charge corrections, 123 runs: 1 to 4 s each on 4 vCPUs, summing to 4.8 min.", "Its runs, timed or not, include those on the perfect crystal, and the semilocal search for the defect's structures."]}}